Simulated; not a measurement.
{"formula": "Cu2ZnSnSeS3", "space_group": "P1", "property": "point defect", "of": {"defect": "Zn vacancy"}, "method": {"name": "DD-RSH-CAM supercell at one k-point, with the atoms held where r²SCAN left them after a search in PBEsol, and corrected for its size", "program": "VASP 6.6.1, with our DFT code for the band gap and the permittivities, and pydefect 0.10.1 for the correction"}, "notes": ["Those differ slightly, which adds to the error of any difference between the runs, and can by itself fail a check.", "Charges from +2 to −2 were calculated, in a supercell of 48 atoms whose images lie 10.3 Å apart. There, at one mean-value k-point, away from Γ, VASP relaxed 35 defect structures with PBEsol, and then, with r²SCAN, the best at each charge that the defect held. A relaxation stops, often at its first step in the second functional, once it is predicted to gain under 4 meV more in the first or 8 meV in the second, and that gain is counted. One that runs out of steps may have up to 50 meV left. The size correction (after Kumagai and Oba) uses a static permittivity of 11.3 to 12.0 by axis, from our DFT code's perturbation theory with r²SCAN. That functional gives this crystal a direct gap of only 0.37 eV, so the permittivity is a rough one, from a coarse k-mesh that avoids the points of high symmetry.", "At a charge of 0 or above, the vacancy's holes can bond the anions around it in many ways. So further starting structures brought those anions together, or moved one towards the empty site. The most promising new structures, if any, were also relaxed in r²SCAN, and count where it finds them clearly lower. A still lower one isn't ruled out.", "The remaining notes are on the crystal's structure and ground state.", "r²SCAN puts Cu's and Ag's filled d levels too high, so such a compound's gap is typically 0.6 to 1.1 eV too narrow, and can close."], "caution": "Some of these results are doubtful; see the notes after them.", "values": {"host_band_gap_eV": 1.54, "stable_charges": null, "transition_levels": [{"charges": "+1/-1", "above_valence_band_eV": null, "below_conduction_band_eV": null}, {"charges": "-1/-2", "above_valence_band_eV": 1.0, "below_conduction_band_eV": 0.54}]}, "structure": {"cell": {"a": 5.484, "b": 5.479, "c": 6.722, "alpha": 114.16, "beta": 114.22, "gamma": 89.84}, "sites": [["Cu", "1a", 0, 0, 0], ["Cu", "1a", 0.2061, 0.736, 0.4715], ["Zn", "1a", 0.4732, 0.5179, 0.9916], ["Sn", "1a", 0.7311, 0.2601, 0.4845], ["Se", "1a", 0.5979, 0.1151, 0.7468], ["S", "1a", 0.1143, 0.6496, 0.7428], ["S", "1a", 0.3364, 0.3847, 0.2277], ["S", "1a", 0.8604, 0.8702, 0.2272]], "relaxed_in": "r²SCAN", "starting_structure": "a calculated one from the Materials Project"}, "ground_state": {"method": "r²SCAN", "program": "our DFT code", "energy_above_hull_meV_per_atom": 13, "magnetic_order": "none"}, "notes_on_the_results": {"notes": ["VASP then ran DD-RSH-CAM on four of the defect's structures and on the perfect cell, with the atoms held. Those are the states that were stable in r²SCAN or might become so, and the hybrid hasn't tested any other charge. The valence-band top is the perfect cell's highest level, moved by r²SCAN's step from its k-point to the true top, and the gap of 1.5 eV is DD-RSH-CAM's by our DFT code. These values leave out spin–orbit coupling, which hardly changes the ground state's gap. DD-RSH-CAM's share of exact exchange falls from 100% at short range to 10% at long range, which is the inverse of the crystal's electronic permittivity, and is half way between at 0.4 Å. In our tests DD-RSH-CAM gives Cu₂O its measured gap, but makes those of CuCl, CuBr and CuI 0.5 to 0.8 eV too wide.", "At a charge of 0 it was run only without spin, between two states that have spin. So a lower state there may have been missed, and the level that skips it isn't settled.", "As the Fermi level rises through the gap, the defect's charge seems to go from +1 to −1, then −2. (+1/−1) isn't settled, and came out 0.27 eV above the valence-band top and 1.27 eV below the conduction-band bottom. It takes more than one electron at once (negative U), and there the charge 0 lies 0.21 eV higher. (−1/−2) lies 1.00 eV above the valence-band top and 0.54 eV below the conduction-band bottom.", "Counting from the valence-band top, the study from r²SCAN's energies, in HSE06's gap of 1.2 eV, has (0/−2) at 0.27 eV. That puts (0/−2) 0.89 eV below HSE06's conduction-band bottom. Not all of that study's levels are settled.", "At a charge of −2, its 3 nearest S (at first 2.35 Å away) move about 0.05 Å inwards, and its nearest Se (at first 2.45 Å away) moves about 0.2 Å inwards. At a charge of −1, with one unpaired electron and 86% of the atoms' spin on one Cu, its 3 nearest S (at first 2.35 Å away) move about 0.05 Å inwards, and its nearest Se (at first 2.45 Å away) moves about 0.2 Å inwards. At a charge of +1, with one unpaired electron and 87% of the atoms' spin on one Cu, its 3 nearest S (at first 2.35 Å away) move by up to 0.5 Å inwards, and its nearest Se (at first 2.45 Å away) moves about 0.65 Å inwards, and one S and one Se have formed a bond of 2.33 Å.", "At a charge of 0, DD-RSH-CAM leaves a force of 0.8 eV/Å, net of any in the perfect cell, on an atom of a localised state that misses being stable by 0.21 eV, so that state might gain up to some tenths of an eV by relaxing."], "on_the_method": {"known_error": "This sort of defect wasn't checked systematically, but donors' levels deeper than 0.1 eV were 0.4 eV from measured ones on average, and anion vacancies' 0.2 eV."}}, "run_times": {"this_property": ["Our DFT code, r²SCAN DFPT permittivity and Born charges with their ground state (8 atoms, 294 k-points, further k-points of its own for the field's response): 3.7 min on 16 vCPUs (AMD EPYC).", "Our DFT code, RPA@r²SCAN dielectric matrix at one q-point with its ground state (8 atoms, 4 k-points, 687 empty bands, 150 eV screening cutoff): 18 s on 16 vCPUs (AMD EPYC).", "Our DFT code, DD-RSH-CAM single point (8 atoms, 100 k-points): 3.1 min on 16 vCPUs (AMD EPYC).", "Our DFT code, DD-RSH-CAM's screened stand-in single point with band energies (8 atoms, 100 k-points, bands at 2 k-points): 3.2 min on 16 vCPUs (AMD EPYC).", "Our DFT code, r²SCAN single point (8 atoms, 72 k-points): 13 s on 4 vCPUs (AMD EPYC).", "Our DFT code, HSE06 single point with band energies (8 atoms, 100 k-points, bands at 2 k-points): 2.4 min on 16 vCPUs (AMD EPYC).", "Our DFT code, r²SCAN single point with band energies (8 atoms, 160 k-points, bands at 4 k-points): 27 s on 4 vCPUs (AMD EPYC).", "Our DFT code, r²SCAN DFPT permittivity and Born charges with their ground state (8 atoms, 4×4×4 k-mesh): 95 s on 16 vCPUs (AMD EPYC).", "Our DFT code, r²SCAN DFPT Γ-point phonons with their ground state (8 atoms, 4×4×4 k-mesh): 40 s on 16 vCPUs (AMD EPYC).", "pydefect, finite-size charge corrections, 31 runs: 2 to 4 s each on 4 vCPUs, summing to 82 s.", "Its runs, timed or not, include those on the perfect crystal, and the semilocal search for the defect's structures."]}}